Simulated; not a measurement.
{"formula": "BaMgPt2Si2", "space_group": "P-3m1", "property": "electric field gradients and quadrupole couplings", "method": {"name": "r²SCAN", "program": "dft", "known_error": "These runs use's own PAW data, which differ from the ground state's."}, "notes": ["The gradients are for atoms at rest. Vzz is the tensor's principal value of largest size. A coupling is the size of eQVzz/h, for the isotope's tabulated quadrupole moment Q (Stone, IAEA, INDC(NDS)-0833, 2021).", "Spin–orbit coupling is left out, which can move the gradients at and beside Pt. In our tests it moved some heavy elements' by next to nothing, and Bi's in Bi₂Se₃ by over half.", "We haven't compared a gradient at Pt with measurement, so the known error doesn't cover it."], "caution": "Some of these results are doubtful; see the notes after them.", "values": {"sites": {"Ba": {"Vzz_1e21_V_per_m2": -11.5, "asymmetry": 0.0, "isotope": "137Ba", "quadrupole_coupling_size_MHz": 65.5, "highest_NQR_line_MHz": 32.8}, "Mg": {"Vzz_1e21_V_per_m2": 0.95, "asymmetry": 0.0, "isotope": "25Mg", "quadrupole_coupling_size_MHz": 4.56, "highest_NQR_line_MHz": 1.37}, "Pt": {"Vzz_1e21_V_per_m2": 16.2, "asymmetry": 0.0, "Vzz_axis": "along c (towards a neighbouring Si)"}, "Si": {"Vzz_1e21_V_per_m2": 3.54, "asymmetry": 0.0}}}, "structure": {"cell": {"a": 4.277, "c": 7.752}, "sites": [["Ba", "1a", 0, 0, 0], ["Mg", "1b", 0, 0, 0.5], ["Pt", "2d", "1/3", "2/3", 0.3322], ["Si", "2d", "1/3", "2/3", 0.6781]], "relaxed_in": "r²SCAN", "starting_structure": "a calculated one from the Alexandria database"}, "ground_state": {"method": "r²SCAN", "program": "dft", "energy_above_hull_meV_per_atom": 53, "magnetic_order": "none"}, "notes_on_the_results": {"notes": ["By Löwdin's projections in the DFT code, Pt's d orbitals hold 9.09 electrons, and dxy + dx²−y² − (dxz + dyz)/2 − dz² is −0.04, with z along the axis of Vzz. These counts move charge from anions to cations, so they compare only between sites with like neighbours, and to about 0.03 electron. A positive imbalance makes Vzz more positive, but uneven p orbitals, which aren't counted, often outweigh it.", "The gradient at Pt is what is left of large parts that cancel.", "At Ba, Mg and Si, a coarser mesh of k-points may change the gradient by up to a quarter, or by 0.04 × 10²¹ V/m² where it is small."]}, "run_times": {"this_property": ["r²SCAN single point with electric field gradients (6 atoms, 3,600 k-points): 28 s on 4 vCPUs (AMD EPYC).", "r²SCAN single point with electric field gradients on a coarser k-mesh as a check (6 atoms, 1,800 k-points): 23 s on 4 vCPUs (Intel Xeon).", "r²SCAN single point (6 atoms, 972 k-points): 19 s on 4 vCPUs (AMD EPYC).", "Together these used 4.7 vCPU-minutes."]}}